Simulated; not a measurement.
{"formula": "BaZnAsO", "space_group": "P-3m1", "property": "electronic permittivity and Born charges", "method": {"name": "HSE06 perturbation theory, with the ions held, on the structure from r²SCAN", "program": "dft", "known_error": "In our tests of HSE06 on 19 crystals without moments, the electronic permittivity was typically 2% from the measured one, and at worst 35% too low."}, "notes": ["HSE06, or a U, can also open a gap in a crystal that is really a metal, and an insulator's response then doesn't apply to it.", "The indices and the reflectance, at normal incidence, hold well below the gap and above the vibrations, and the polarisability is by Clausius and Mossotti's relation. A single permittivity is a mean over directions, and the single index and the reflectance follow from the mean electronic permittivity. The principal indices are listed lowest first, and the birefringence is their spread.", "Tensors have x along a and y in the plane of a and b, and a Born tensor is that of the atom at its site's listed position, with a row for each direction of the field.", "The structure's stability wasn't tested in HSE06."], "caution": "Some of these results are doubtful; see the notes after them.", "structure": {"cell": {"a": 4.423, "c": 10.302}, "sites": [["Ba", "2d", "1/3", "2/3", 0.1387], ["Zn", "2d", "1/3", "2/3", 0.6672], ["As", "2c", 0, 0, 0.3815], ["O", "2d", "1/3", "2/3", 0.8728]], "relaxed_in": "r²SCAN", "starting_structure": "a calculated one from the Alexandria database"}, "values": {"electronic_permittivity": 6.8, "refractive_index": 2.61, "principal_refractive_indices": [2.309, 2.746, 2.746], "birefringence": 0.436, "reflectance_below_the_gap": 0.199, "electronic_polarisability_Å3_per_formula_unit": 13.7, "electronic_permittivity_tensor": [[7.54, 0, 0], [0, 7.54, 0], [0, 0, 5.33]], "born_charges_e": [{"site": "Ba", "mean": 2.83, "tensor": [[2.68, 0, 0], [0, 2.68, 0], [0, 0, 3.14]]}, {"site": "Zn", "mean": 1.97, "tensor": [[2.31, 0, 0], [0, 2.31, 0], [0, 0, 1.29]]}, {"site": "As", "mean": -1.75, "tensor": [[-2.28, 0, 0], [0, -2.28, 0], [0, 0, -0.7]]}, {"site": "O", "mean": -3.05, "tensor": [[-2.7, 0, 0], [0, -2.7, 0], [0, 0, -3.73]]}]}, "ground_state": {"method": "r²SCAN", "program": "dft", "energy_above_hull_meV_per_atom": 94, "magnetic_order": "none"}, "notes_on_the_results": {"notes": ["The crystal has no gap in r²SCAN, and a separate run found one of 0.33 eV in HSE06.", "Where the gap without exact exchange is narrow or closed, as it is here, HSE06's electronic permittivity can be far off.", "The remaining notes are on the crystal's structure and ground state.", "The ground state's bands, in r²SCAN, touch or overlap only slightly, and that functional can close a real gap."]}, "run_times": {"this_property": ["HSE06 single point (8 atoms, 75 k-points): 15 s on 16 vCPUs (Intel Xeon).", "HSE06 DFPT permittivity and Born charges with their ground state (8 atoms, 75 k-points, 1,176-point k-mesh for the field's response in a reduced basis, 1,536-point k-mesh for the sum of the electric susceptibility, 18-point k-mesh for the exact exchange in that response): 11 min on 32 vCPUs (Intel Xeon).", "Together these used 6.0 vCPU-hours."]}}